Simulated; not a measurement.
{"material": "amorphous SiO₂/largely crystalline HfO₂ with an oxide layer of 75% V and 25% Tc", "family": "dipole layers between amorphous silica and largely crystalline hafnia", "design": {"dopant": "Tc", "codopant": "V", "share": 75}, "added_cations_1e14_per_cm2": {"Tc": 1.81, "V": 5.44}, "method": "Learned potentials made this structure. NEP89 quenched the two films, and PET-MAD relaxed them, and then, with every mass set to 25 u, melted the middle of the stack at 5000 K, held it at 3200 K for 4.5 ps, cooled it to 1400 K in 9 ps and then to 100 K, and relaxed it. r²SCAN at 500 eV (PAW, Γ point, dipole correction) then relaxed it for up to 12 steps, towards 0.12 eV/Å. Atoms tagged 0 stayed where the potentials put them, and those tagged 2 moved as one body. The undoped stacks' and crystalline oxides' values were calculated beforehand in the DFT code, with the same PAW files. A threshold shift is the vacuum step of a blank, which is the same stack with a layer of HfO₂, less this stack's. In trials with Tc alone, no chain of bonds joined the silica to the hafnia in 8 of 11 cells. The shift of such a cell is that of two separate faces with the oxide between them, and not of a bonded gate stack.", "check_against_measurements": "This method missed its check: for six elements, differences between mean shifts were 0.32 V off, where 0.25 was allowed and predicting no change gives 0.44. That supports a large change's direction, and not its size. The other quantities are unchecked. No measured shift was compared for Tc. No measured shift was compared for V.", "limits": "There is no silicon channel, gate metal or fixed charge, and the layer was put at the interface by hand. The potentials have no explicit long-range electrostatics. PET-MAD's energies favour large dipoles more than r²SCAN's do, so it probably exaggerates differences between layers. The slab's free faces can set its gap. The melt's height is fixed by an assumed volume for each oxide, which the added thickness mostly repeats.", "note": "This is one small glass. Its step scatters from glass to glass by 0.6 to 1.2 V, depending on the layer, so only the mean of many is a prediction. A state's shares are as the DFT code divides it among the atoms, and another division would give other shares.", "zero_of_the_shifts": "The blank only adds HfO₂ to HfO₂, which should shift nothing, yet its vacuum step lies 0.26 ± 0.05 V from that of the stack with no layer, for an unknown cause. So the zero of these shifts is unsure by about that much, and those from the blank were mostly more negative than the measured ones. This layer's mean shift is negative from the blank and positive from the stack with no layer, so the calculation doesn't show which way it moves a threshold.", "r2SCAN": {"vacuum_step_hafnia_less_silica_eV": -1.091, "slab_gap_eV": 2.048, "highest_filled_state_shares": {"Si": 0.0, "O": 0.95, "Hf": 0.05, "V": 0.0, "Tc": 0.0}, "lowest_empty_state_shares": {"Si": 0.01, "O": 0.47, "Hf": 0.02, "V": 0.02, "Tc": 0.49}, "threshold_shift_V": -0.762, "largest_force_left_eV_per_angstrom": 0.077, "dopants": {"Tc": {"effective_coordination_number": 3.93, "oxygen_bond_angstrom": 1.724, "share_of_its_oxygens_on_Si": 0.12, "share_of_its_oxygens_on_Hf": 0.5}, "V": {"effective_coordination_number": 3.69, "oxygen_bond_angstrom": 1.721, "share_of_its_oxygens_on_Si": 0.09, "share_of_its_oxygens_on_Hf": 0.68}}, "Si_O_Si_bridges": 46, "oxygens_on_one_Si": 4, "O_O_bonds": 0}, "structure_from_the_learned_potentials": {"cell_angstrom": [10.5, 10.5, 30.0], "elements": "Si Si Si O O O O O Si O O O O O O O O O Si O Si O O O Si O O O O O Si O Si O O Si Si O Si Si Si O O O Si O O O Si O O Si O Si Si O O O O O O O O Si O O O Si Si O Si Si Hf O O Hf Hf O Hf O O O O O O Hf O Hf O Hf Hf O O Hf Hf O O O O Hf O O Hf O O O O Hf Hf Hf O Hf O O O O O Hf O O O O O Hf O Hf Hf O Hf O O O Hf O Hf O O O O O Hf O O O V O O O V V O O O V O O O O O O O O Tc O V Tc O V O O O O O O", "tags": "101000110010010110110100101010110101100011110110011011010001100101011000122122212221121222221212122211121121112211112121112121221111222221211121111111111111111111111111111111", "positions_angstrom": [[4.613, 8.591, 10.899], [5.356, 6.507, 5.629], [5.4, 1.845, 8.949], [4.18, 5.397, 5.468], [1.628, 4.806, 5.396], [1.114, 8.47, 7.563], [4.518, 2.861, 9.856], [4.687, 4.404, 12.001], [8.049, 5.33, 5.84], [6.78, 2.412, 8.293], [6.576, 10.297, 16.815], [6.089, 2.103, 5.777], [2.906, 4.525, 7.692], [2.503, 3.191, 11.654], [0.042, 10.028, 5.764], [8.747, 3.049, 11.295], [4.17, 7.172, 11.558], [6.75, 5.894, 5.035], [3.314, 5.526, 8.938], [5.471, 9.548, 11.903], [1.043, 8.726, 5.97], [5.443, 8.189, 9.55], [2.514, 9.02, 5.411], [9.442, 9.755, 8.097], [0.399, 1.638, 9.28], [4.476, 9.098, 7.315], [3.32, 9.436, 10.439], [7.927, 3.803, 6.349], [1.725, 10.451, 12.228], [8.487, 1.21, 6.546], [9.734, 4.035, 10.455], [1.786, 1.002, 9.823], [0.017, 8.71, 8.72], [0.185, 4.753, 11.534], [3.513, 2.834, 5.755], [0.611, 0.168, 13.357], [8.881, 1.439, 11.498], [0.571, 7.324, 5.31], [4.574, 1.642, 6.128], [4.758, 7.742, 8.149], [4.112, 2.984, 11.434], [6.391, 6.914, 15.226], [5.798, 0.614, 9.898], [3.998, 9.46, 17.232], [0.358, 5.767, 5.749], [0.292, 3.209, 9.531], [0.734, 9.139, 10.102], [5.62, 6.753, 7.211], [9.351, 6.058, 8.275], [2.297, 5.358, 10.179], [8.935, 4.99, 9.429], [4.083, 9.208, 5.734], [4.829, 5.482, 9.666], [1.805, 4.708, 11.598], [9.804, 0.37, 6.968], [9.682, 7.395, 9.086], [4.896, 7.964, 5.01], [0.142, 5.61, 7.37], [4.504, 1.344, 7.733], [9.644, 0.971, 10.13], [2.154, 5.505, 12.944], [0.369, 1.413, 7.673], [4.37, 0.25, 5.31], [5.074, 5.817, 11.263], [9.456, 5.36, 5.014], [6.657, 4.422, 14.341], [3.315, 7.041, 8.315], [1.897, 10.116, 10.653], [5.881, 0.571, 11.512], [8.207, 6.273, 7.161], [3.06, 4.377, 6.069], [7.349, 2.369, 6.757], [10.056, 7.818, 19.65], [9.952, 5.208, 24.934], [6.455, 8.014, 24.99], [8.008, 10.123, 20.808], [1.206, 9.166, 24.559], [9.954, 10.458, 24.935], [8.203, 3.915, 24.563], [2.581, 3.616, 21.387], [1.204, 7.696, 23.168], [1.202, 5.171, 22.976], [2.953, 5.208, 24.93], [0.622, 6.759, 15.119], [9.999, 1.167, 18.013], [2.954, 1.332, 23.46], [7.599, 3.416, 20.254], [8.206, 9.165, 24.563], [6.451, 2.765, 24.99], [6.453, 1.329, 23.465], [1.203, 3.916, 24.558], [8.201, 2.444, 23.177], [4.657, 2.877, 19.951], [2.955, 6.582, 23.46], [1.386, 5.331, 20.808], [4.712, 10.421, 22.977], [9.866, 9.184, 21.137], [2.955, 8.018, 24.985], [4.709, 5.172, 22.978], [4.704, 3.915, 24.56], [10.161, 4.104, 20.573], [2.543, 3.722, 15.428], [1.026, 0.097, 20.793], [8.204, 7.695, 23.174], [1.179, 9.32, 19.274], [6.394, 6.178, 12.163], [8.203, 5.168, 22.98], [2.335, 5.65, 14.892], [5.011, 6.244, 16.691], [4.732, 10.431, 20.846], [4.706, 7.696, 23.172], [9.952, 1.329, 23.463], [9.243, 9.08, 16.164], [9.727, 1.176, 21.194], [9.896, 3.493, 14.05], [3.007, 2.307, 17.831], [8.203, 10.419, 22.98], [8.332, 5.193, 20.894], [6.453, 5.206, 24.937], [9.845, 6.956, 17.47], [1.346, 6.799, 19.292], [3.029, 6.753, 16.608], [1.202, 10.421, 22.976], [2.648, 8.09, 18.31], [9.957, 8.017, 24.986], [8.561, 10.478, 17.461], [4.708, 9.166, 24.561], [1.202, 2.444, 23.169], [9.591, 2.413, 19.524], [3.688, 8.867, 20.065], [2.94, 0.817, 21.278], [10.106, 6.488, 21.344], [6.455, 6.579, 23.464], [4.704, 2.446, 23.171], [9.953, 6.58, 23.462], [6.454, 10.456, 24.939], [2.955, 10.458, 24.929], [6.51, 6.239, 21.301], [2.952, 2.768, 24.984], [8.816, 1.465, 15.655], [4.881, 7.215, 20.593], [1.044, 1.219, 14.572], [9.954, 2.767, 24.988], [6.923, 5.888, 17.565], [6.026, 5.813, 13.944], [0.294, 3.22, 16.534], [5.173, 0.649, 18.942], [8.531, 6.442, 19.419], [6.298, 2.38, 19.492], [3.699, 2.964, 16.508], [6.426, 1.053, 21.324], [6.449, 2.771, 17.965], [4.333, 5.774, 14.62], [0.229, 8.366, 15.625], [7.424, 0.865, 11.88], [2.2, 4.329, 19.126], [1.209, 1.916, 19.792], [4.829, 1.684, 12.124], [8.577, 9.157, 18.972], [3.112, 6.451, 21.325], [7.835, 1.062, 19.273], [9.1, 4.13, 18.136], [10.237, 2.358, 15.224], [4.561, 6.921, 18.646], [2.754, 2.948, 19.886], [8.653, 5.643, 17.398], [4.654, 4.31, 16.954], [5.028, 0.272, 17.225], [0.401, 9.253, 14.083], [1.395, 8.817, 16.704], [6.216, 8.955, 20.846], [8.796, 5.315, 15.765], [4.612, 1.529, 15.993], [9.809, 0.904, 12.731]]}, "structure_after_r2SCAN": {"cell_angstrom": [10.5, 10.5, 30.0], "elements": "Si Si Si O O O O O Si O O O O O O O O O Si O Si O O O Si O O O O O Si O Si O O Si Si O Si Si Si O O O Si O O O Si O O Si O Si Si O O O O O O O O Si O O O Si Si O Si Si Hf O O Hf Hf O Hf O O O O O O Hf O Hf O Hf Hf O O Hf Hf O O O O Hf O O Hf O O O O Hf Hf Hf O Hf O O O O O Hf O O O O O Hf O Hf Hf O Hf O O O Hf O Hf O O O O O Hf O O O V O O O V V O O O V O O O O O O O O Tc O V Tc O V O O O O O O", "tags": "101000110010010110110100101010110101100011110110011011010001100101011000122122212221121222221212122211121121112211112121112121221111222221211121111111111111111111111111111111", "positions_angstrom": [[4.675, 8.568, 10.894], [5.356, 6.507, 5.629], [5.41, 1.829, 8.944], [4.18, 5.397, 5.468], [1.628, 4.806, 5.396], [1.114, 8.47, 7.563], [4.541, 2.85, 9.848], [4.798, 4.393, 11.948], [8.049, 5.33, 5.84], [6.78, 2.412, 8.293], [6.979, 10.397, 16.678], [6.089, 2.103, 5.777], [2.906, 4.525, 7.692], [2.572, 3.192, 11.664], [0.042, 10.028, 5.764], [8.845, 3.026, 11.284], [4.291, 7.137, 11.559], [6.75, 5.894, 5.035], [3.344, 5.52, 8.921], [5.524, 9.536, 11.894], [1.043, 8.726, 5.97], [5.484, 8.178, 9.53], [2.514, 9.02, 5.411], [9.442, 9.755, 8.097], [0.476, 1.639, 9.266], [4.476, 9.098, 7.315], [3.362, 9.375, 10.432], [7.927, 3.803, 6.349], [1.807, 10.568, 12.127], [8.487, 1.21, 6.546], [9.818, 4.035, 10.454], [1.883, 0.969, 9.711], [0.017, 8.71, 8.72], [0.264, 4.783, 11.521], [3.513, 2.834, 5.755], [0.722, 0.179, 13.295], [8.955, 1.412, 11.485], [0.571, 7.324, 5.31], [4.574, 1.642, 6.128], [4.758, 7.742, 8.149], [4.175, 2.977, 11.429], [6.777, 6.918, 15.001], [5.806, 0.594, 9.885], [4.411, 9.654, 17.079], [0.358, 5.767, 5.749], [0.389, 3.207, 9.548], [0.767, 9.137, 10.086], [5.62, 6.753, 7.211], [9.351, 6.058, 8.275], [2.365, 5.358, 10.183], [8.99, 4.965, 9.425], [4.083, 9.208, 5.734], [4.877, 5.47, 9.597], [1.883, 4.711, 11.601], [9.804, 0.37, 6.968], [9.678, 7.396, 9.088], [4.896, 7.964, 5.01], [0.142, 5.61, 7.37], [4.504, 1.344, 7.733], [9.744, 0.958, 10.131], [2.303, 5.487, 12.935], [0.369, 1.413, 7.673], [4.37, 0.25, 5.31], [5.177, 5.79, 11.183], [9.456, 5.36, 5.014], [7.016, 4.409, 14.129], [3.315, 7.041, 8.315], [1.959, 10.11, 10.587], [5.932, 0.559, 11.495], [8.207, 6.273, 7.161], [3.06, 4.377, 6.069], [7.349, 2.369, 6.757], [10.555, 7.991, 19.472], [10.455, 5.356, 24.743], [6.958, 8.163, 24.799], [8.508, 10.28, 20.644], [1.708, 9.314, 24.368], [10.457, 10.606, 24.744], [8.706, 4.064, 24.372], [3.071, 3.758, 21.219], [1.707, 7.845, 22.977], [1.705, 5.32, 22.785], [3.456, 5.357, 24.739], [1.022, 6.809, 15.072], [10.429, 1.424, 17.74], [3.457, 1.481, 23.269], [8.07, 3.599, 20.06], [8.709, 9.314, 24.372], [6.954, 2.914, 24.8], [6.956, 1.478, 23.274], [1.706, 4.065, 24.367], [8.704, 2.593, 22.986], [5.154, 3.053, 19.781], [3.458, 6.731, 23.269], [1.884, 5.468, 20.606], [5.215, 10.57, 22.786], [10.378, 9.331, 20.982], [3.458, 8.167, 24.794], [5.212, 5.321, 22.787], [5.207, 4.064, 24.369], [10.648, 4.264, 20.351], [2.946, 3.756, 15.37], [1.521, 0.253, 20.613], [8.707, 7.844, 22.983], [1.679, 9.474, 19.105], [6.576, 6.136, 11.947], [8.706, 5.317, 22.789], [2.703, 5.688, 14.843], [5.439, 6.338, 16.524], [5.233, 10.572, 20.673], [5.209, 7.845, 22.981], [10.454, 1.478, 23.272], [9.646, 9.297, 16.055], [10.213, 1.321, 20.992], [9.93, 3.517, 13.761], [3.561, 2.314, 17.727], [8.706, 10.568, 22.789], [8.822, 5.364, 20.701], [6.956, 5.355, 24.746], [10.284, 7.204, 17.267], [1.827, 6.932, 19.087], [3.48, 6.896, 16.438], [1.705, 10.57, 22.785], [3.131, 8.23, 18.144], [10.46, 8.166, 24.795], [8.971, 10.681, 17.308], [5.21, 9.314, 24.37], [1.704, 2.593, 22.978], [10.078, 2.577, 19.332], [4.183, 9.008, 19.912], [3.443, 1.002, 21.067], [10.609, 6.636, 21.151], [6.958, 6.728, 23.273], [5.207, 2.595, 22.98], [10.456, 6.729, 23.271], [6.957, 10.604, 24.748], [3.458, 10.607, 24.738], [7.017, 6.398, 21.1], [3.455, 2.917, 24.793], [8.943, 1.718, 15.588], [5.369, 7.358, 20.412], [1.138, 1.306, 14.454], [10.457, 2.916, 24.796], [7.354, 6.122, 17.423], [6.354, 5.796, 13.756], [0.561, 3.523, 16.147], [5.676, 0.802, 18.793], [9.033, 6.616, 19.222], [6.788, 2.538, 19.32], [4.165, 3.049, 16.389], [6.92, 1.215, 21.138], [6.927, 2.899, 17.778], [4.694, 5.759, 14.472], [0.588, 8.407, 15.593], [7.481, 0.856, 11.821], [2.697, 4.433, 18.931], [1.674, 2.063, 19.606], [4.895, 1.677, 12.119], [9.085, 9.358, 18.829], [3.594, 6.592, 21.128], [8.315, 1.237, 19.118], [9.533, 4.344, 17.92], [10.363, 2.519, 15.015], [5.007, 7.055, 18.468], [3.256, 3.066, 19.726], [9.076, 5.864, 17.215], [5.096, 4.42, 16.844], [5.46, 0.448, 17.074], [0.693, 9.246, 13.998], [1.812, 8.922, 16.564], [6.721, 9.109, 20.679], [9.184, 5.588, 15.57], [5.111, 1.684, 15.787], [9.84, 0.829, 12.73]]}, "run_times": ["melt and quench of 2 cells with the learned potential PET-MAD, 64 runs (174 atoms): 2,580 to 5,944 s each on 4 vCPUs (AMD EPYC, Intel Xeon).", "r²SCAN relaxation, 127 runs (174 atoms): 127 to 1,290 s each on 16 vCPUs (AMD EPYC, Intel Xeon).", "HSE06 single point, 4 runs (174 atoms): 1,443 to 2,003 s each on 16 vCPUs (Intel Xeon)."]}